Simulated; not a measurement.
{"formula": "BaMg10Au2", "space_group": "Fmmm", "property": "Mössbauer parameters", "of": {"nucleus": "197Au"}, "method": {"name": "r²SCAN", "program": "dft", "known_error": "Those of linear gold(I) were 11 to 38% too small, and those of square-planar gold(III) up to 1.9 mm/s off, most of all where the measured one is near zero."}, "notes": ["Spin–orbit coupling is left out, which can move the gradients at and beside Au. In our tests it moved some heavy elements' by next to nothing, and Bi's in Bi₂Se₃ by over half.", "The line was fitted to shifts from −1.47 to +2.45 mm/s, so one outside that range may be further off."], "structure": {"cell": {"a": 5.785, "b": 14.207, "c": 14.76}, "sites": [["Ba", "4a", 0, 0, 0], ["Mg", "8e", 0.25, 0.25, 0], ["Mg", "16m", 0, 0.1064, 0.3805], ["Mg", "16m", 0, 0.1669, 0.1825], ["Au", "8d", 0.25, 0, 0.25]], "relaxed_in": "r²SCAN", "starting_structure": "a calculated one from the Alexandria database"}, "values": {"sites": {"Au": {"isomer_shift_mm_per_s": null, "quadrupole_splitting_mm_per_s": -0.87, "Vzz_1e21_V_per_m2": -7.97, "asymmetry": 0.37, "Vzz_axis": "towards a neighbouring Au"}}}, "ground_state": {"method": "r²SCAN", "program": "dft", "energy_above_hull_meV_per_atom": 79, "magnetic_order": "none"}, "notes_on_the_results": {"notes": ["The parameters are for atoms at rest. Velocities are for the γ ray of 77.3 keV. The splitting has the sign of eQVzz, for the ground level's tabulated quadrupole moment Q of +547 mb (Stone, IAEA, INDC(NDS)-0833, 2021).", "At Au the isomer shift comes out as +3.40 mm/s.", "By Löwdin's projections in the DFT code, Au's d orbitals hold 9.80 electrons, and dxy + dx²−y² − (dxz + dyz)/2 − dz² is +0.02, with z along the axis of Vzz. These counts move charge from anions to cations, so they compare only between sites with like neighbours, and to about 0.03 electron. A positive imbalance makes Vzz more positive, but uneven p orbitals, which aren't counted, often outweigh it.", "The isomer shift is against a source in Pt, from the density at the nucleus by a straight line that is fitted to the measured shifts of 12 sites. It misses those by nearly a fifth of their range, so the shift isn't given as a value."]}, "run_times": {"this_property": ["r²SCAN single point with electric field gradients (13 atoms, 768 k-points): 2.0 min on 4 vCPUs (Intel Xeon).", "r²SCAN single point with electric field gradients on a coarser k-mesh as a check (13 atoms, 320 k-points): 63 s on 4 vCPUs (Intel Xeon).", "r²SCAN single point (13 atoms, 320 k-points): 10 s on 16 vCPUs (AMD EPYC).", "Together these used 15 vCPU-minutes."]}}